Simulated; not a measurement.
{"formula": "C18H18N8NiO2", "space_group": "P-1", "property": "band gap and magnetic moments under pressure", "method": {"name": "r²SCAN+rVV10, from cells of slightly less and more volume with the shape and atoms relaxed, at 0 K", "program": "dft", "known_error": "In our tests of r²SCAN on nine mostly stiff crystals without moments, the gap's dE/d ln V was on average 1.0 eV from the measured one and its dE/dP 7 meV per GPa, though a soft crystal's error per GPa can be many times that, and those tests say nothing of a magnet's slopes."}, "notes": ["Its molecules, chains or layers are only weakly bound to one another, so the modulus, and any slope per GPa, is rough.", "The remaining notes are on the crystal's structure and ground state.", "Without a U, the gap in r²SCAN+rVV10 of a compound with moments on an open d shell can be several times too narrow.", "r²SCAN+rVV10 can choose the wrong magnetic order, or give one to a crystal that really has none."], "caution": "The crystal's structure or ground state is in some doubt; see the notes after the results.", "structure": {"cell": {"a": 7.985, "b": 8.918, "c": 8.279, "alpha": 105.8, "beta": 105.05, "gamma": 116.96}, "sites": [["Ni", "1a", 0, 0, 0], ["C", "2i", 0.0915, 0.3723, 0.3148], ["C", "2i", 0.1036, 0.9134, 0.3378], ["C", "2i", 0.1125, 0.7157, 0.8555], ["C", "2i", 0.2746, 0.4181, 0.2718], ["C", "2i", 0.3287, 0.923, 0.5841], ["C", "2i", 0.3944, 0.5035, 0.8132], ["C", "2i", 0.3833, 0.3568, 0.6864], ["C", "2i", 0.4265, 0.3162, 0.1059], ["C", "2i", 0.4497, 0.6033, 0.3565], ["O", "2i", 0.1913, 0.9065, 0.9693], ["N", "2i", 0.0375, 0.9649, 0.2381], ["N", "2i", 0.1507, 0.8392, 0.4398], ["N", "2i", 0.2643, 0.2765, 0.1472], ["N", "2i", 0.4811, 0.9803, 0.7152], ["H", "2i", 0.0665, 0.2743, 0.3759], ["H", "2i", 0.1266, 0.5018, 0.4187], ["H", "2i", 0.0892, 0.6362, 0.9376], ["H", "2i", 0.2283, 0.7145, 0.8088], ["H", "2i", 0.2466, 0.2138, 0.6231], ["H", "2i", 0.2686, 0.4782, 0.8527], ["H", "2i", 0.3089, 0.9528, 0.0898], ["H", "2i", 0.4539, 0.7142, 0.4567], ["H", "2i", 0.4076, 0.1978, 0.0015]], "relaxed_in": "r²SCAN+rVV10", "starting_structure": "a measured one from the Crystallography Open Database"}, "values": {"gap_slope_with_pressure_meV_per_GPa": -163, "gap_slope_with_log_volume_eV": 1.84, "least_direct_gap_slope_with_log_volume_eV": 1.89, "log_moment_slope_with_log_volume": null, "hydrostatic_bulk_modulus_GPa": 11.3}, "ground_state": {"method": "r²SCAN+rVV10", "program": "dft", "energy_above_hull_meV_per_atom": 233, "band_gap_eV": 2.96, "magnetic_order": "ferromagnetic", "kind_of_order_is_decided_in_this_method": false}, "notes_on_the_results": {"notes": ["With 2% less and more volume (steps of 0.02 in ln V), and the shape and atoms relaxed, in the same magnetic order, the pressure changes by +0.25 and −0.20 GPa, which is a bulk modulus of 11.3 GPa. Each 1% of volume changes a by 0.10%, b by 0.24% and c by 0.69%, and the angles too.", "The r²SCAN+rVV10 gap changes by −40 meV when squeezed and by +34 meV when stretched, so dE/d ln V is 1.84 eV and dE/dP is −162.7 meV per GPa.", "The least direct gap changes by −38 meV when squeezed and by +37 meV when stretched, so its dE/d ln V is 1.89 eV and its dE/dP is −167.1 meV per GPa.", "The moments are too weak for a slope, at 0.047 μB per atom. From the squeezed cell to the stretched one, the integral of the spin density's size is 0.047, 0.047 and 0.047 μB per atom.", "The remaining notes are on the crystal's structure and ground state.", "Its volume ends 8% smaller and its cell's c ends 7% shorter than in the measured structure from which it began. The calculation leaves out thermal and zero-point expansion.", "The magnetic order is undecided, since the lowest states are too close to rank with confidence. The spins lie 8.0 Å or more apart and hardly couple, so they would be paramagnetic at all but the lowest temperatures."]}, "run_times": {"this_property": ["r²SCAN+rVV10 relaxation in a fixed cell, 11 runs (47 atoms, 100 k-points, spin-polarised): from 81 s (8 steps) to 4.2 min (10 steps) on 16 vCPUs, summing to 30 min.", "r²SCAN+rVV10 single point with band energies, 3 runs (47 atoms, 100 k-points, spin-polarised): from 44 s (bands at 80 k-points) to 57 s (bands at 40 k-points) on 16 vCPUs (Intel Xeon), summing to 2.5 min.", "Together these used 8.6 vCPU-hours."]}}